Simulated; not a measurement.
{"formula": "ScNi4Pt", "space_group": "F-43m", "property": "orbital make-up of the electronic states", "method": {"name": "r²SCAN, with Löwdin's projections of the states", "program": "our DFT code", "known_error": "In our tests on 61 crystals, our DFT code and VASP agreed within 0.05 eV on a centre and 1 point on a share nine times in ten, but another choice of orbitals often changes a share by 10 to 60% of itself, and typically moves a centre by 0.1 eV, or by 0.3 for an early metal's d and 0.7 for a metal's p."}, "notes": ["Our DFT code projects the states on free atoms' orbitals, made orthogonal by Löwdin's method, and our own script averages over energy, so counts and shares are approximate.", "A shell's centre is the mean energy of the middle 80% of its filled states, over all its element's atoms, and its marks are the means around their 10% and 90% points. Its count includes its share of the bonds, so a formally empty shell has one too.", "Energies are from the Fermi level, and states are counted down to −12 eV, or −17 for Sc 3d. A shell may have gaps between its marks, so its centre is a mean and needn't be a level. Weight in a distant band can pull a mark far out, and the centre too.", "Densities of states are of both spins, and are converged to about 5%, except beside narrow peaks and in dips. Those at the Fermi level are averaged over about 0.1 eV, so beside a steep edge they take in its tail.", "The rest of the states lies in shells that aren't named, such as most elements' outer s, or in no orbital, as between the atoms. Most metals' empty p shells aren't projected on, so their neighbours' counts and shares take in part of that weight.", "The d shell of Sc is wide enough to take in part of the neighbours' states, so its weight in the filled states and at the Fermi level can be too high.", "These states are calculated without spin–orbit coupling, which would split Pt 5d.", "The remaining notes are on the crystal's structure and ground state.", "r²SCAN can give a metal moments that are too large, or that the real one lacks, and can choose the wrong order."], "structure": {"cell": {"a": 6.711}, "sites": [["Sc", "4a", 0, 0, 0], ["Ni", "16e", 0.6237, 0.6237, 0.6237], ["Pt", "4c", 0.25, 0.25, 0.25]], "relaxed_in": "r²SCAN", "starting_structure": "a calculated one from the Alexandria database"}, "values": {"filled_shells": {"Sc 3d": {"electrons_per_atom": 1.9, "centre_eV": -2.5, "lower_mark_eV": -5.1, "upper_mark_eV": -0.4}, "Ni 3d": {"electrons_per_atom": 8.8, "centre_eV": -1.89, "lower_mark_eV": -3.8, "upper_mark_eV": -0.5}, "Pt 5d": {"electrons_per_atom": 9.1, "centre_eV": -3.31, "lower_mark_eV": -4.8, "upper_mark_eV": -0.8}}, "states_at_the_fermi_level_per_eV_per_atom": 0.96, "mean_states_per_eV_per_atom_in_ranges_from_the_fermi_level": {"−1.5 to 0 eV": 2.05, "−0.3 to 0 eV": 1.26, "0 to 0.3 eV": 0.67, "0 to 1.5 eV": 0.54}, "shares_at_the_fermi_level_percent": {"Ni 3d": 72, "Pt 5d": 10, "Sc 3d": 7, "the rest": 10}, "states_at_the_fermi_level_per_eV_per_atom_of_its_element": {"Sc 3d": 0.42, "Ni 3d": 1.04, "Pt 5d": 0.57}}, "ground_state": {"method": "r²SCAN", "program": "our DFT code", "energy_above_hull_meV_per_atom": 18, "magnetic_order": "ferromagnetic"}, "notes_on_the_results": {"notes": ["Within 1.5 eV of the Fermi level the density of states, per eV and atom and averaged over about 0.1 eV, is highest (3.04) at −0.90 eV. It stays above half of that from −1.38 to −0.23 eV. Within 1.5 eV of the Fermi level it is lowest (0.46) at +1.30 eV."]}, "run_times": {"this_property": ["Our DFT code, r²SCAN single point with density of states (6 atoms, 9×9×9 k-mesh, 17×17×17 k-mesh for the density of states, spin-polarised): 60 s on 4 vCPUs (AMD EPYC)."]}}